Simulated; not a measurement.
{"material": "amorphous SiO₂/largely crystalline HfO₂ with an oxide layer of 75% Mg and 25% Y", "family": "dipole layers between amorphous silica and largely crystalline hafnia", "design": {"dopant": "Mg", "codopant": "Y", "share": 25}, "added_cations_1e14_per_cm2": {"Mg": 5.44, "Y": 1.81}, "method": "Learned potentials made this structure. NEP89 quenched the two films, and PET-MAD relaxed them, and then, with every mass set to 25 u, melted the middle of the stack at 5000 K, held it at 3200 K for 4.5 ps, cooled it to 1400 K in 9 ps and then to 100 K, and relaxed it. r²SCAN at 500 eV (PAW, Γ point, dipole correction) then relaxed it for up to 12 steps, towards 0.12 eV/Å. Atoms tagged 0 stayed where the potentials put them, and those tagged 2 moved as one body. The undoped stacks' and crystalline oxides' values were calculated beforehand in the DFT code, with the same PAW files. A threshold shift is the vacuum step of a blank, which is the same stack with a layer of HfO₂, less this stack's.", "check_against_measurements": "This method missed its check: for six elements, differences between mean shifts were 0.32 V off, where 0.25 was allowed and predicting no change gives 0.44. That supports a large change's direction, and not its size. The other quantities are unchecked. Measured with Y alone, in other stacks: −0.14 V for 0.1 nm of its oxide, and −0.22 V for 0.7 nm (Zheng et al., IEEE Transactions on Electron Devices, 2022).", "limits": "There is no silicon channel, gate metal or fixed charge, and the layer was put at the interface by hand. The potentials have no explicit long-range electrostatics. PET-MAD's energies favour large dipoles more than r²SCAN's do, so it probably exaggerates differences between layers. The slab's free faces can set its gap. The melt's height is fixed by an assumed volume for each oxide, which the added thickness mostly repeats.", "note": "This is one small glass. Its step scatters from glass to glass by 0.6 to 1.2 V, depending on the layer, so only the mean of many is a prediction. A state's shares are as the DFT code divides it among the atoms, and another division would give other shares.", "zero_of_the_shifts": "The blank only adds HfO₂ to HfO₂, which should shift nothing, yet its vacuum step lies 0.26 ± 0.05 V from that of the stack with no layer, for an unknown cause. So the zero of these shifts is unsure by about that much, and those from the blank were mostly more negative than the measured ones.", "threshold_shift_of_all_cells_V": {"mean": -0.3, "standard_error": 0.068, "cells": 128, "mean_from_the_stack_with_no_layer": -0.035}, "r2SCAN": {"vacuum_step_hafnia_less_silica_eV": -1.316, "slab_gap_eV": 4.225, "highest_filled_state_shares": {"O": 0.95, "Si": 0.01, "Hf": 0.02, "Mg": 0.01, "Y": 0.01}, "lowest_empty_state_shares": {"O": 0.4, "Si": 0.0, "Hf": 0.6, "Mg": 0.0, "Y": 0.0}, "threshold_shift_V": 0.214, "largest_force_left_eV_per_angstrom": 0.06, "dopants": {"Mg": {"effective_coordination_number": 4.18, "oxygen_bond_angstrom": 2.02, "share_of_its_oxygens_on_Si": 0.35, "share_of_its_oxygens_on_Hf": 0.7}, "Y": {"effective_coordination_number": 5.53, "oxygen_bond_angstrom": 2.295, "share_of_its_oxygens_on_Si": 0.5, "share_of_its_oxygens_on_Hf": 0.67}}, "Si_O_Si_bridges": 43, "oxygens_on_one_Si": 10, "O_O_bonds": 0}, "structure_from_the_learned_potentials": {"cell_angstrom": [10.5, 10.5, 28.0], "elements": "O Si O Si O O Si Si O Si O Si O O O O Si O O O O Si Si O O O Si O O O O O Si O O O O Si O O O O Si O O Si Si Si O O O Si O O Si O O O O O O Si Si O O O O O Si Si Si Si O O O O O Hf O Hf O Hf O O O O Hf O O O Hf O O O Hf Hf O O O O O Hf O O O Hf O O O O O Hf Hf Hf Hf Hf Hf O O Hf O O O O Hf Hf O Hf O O Hf O Hf O O O O Hf Hf Hf O O O O O O Mg O Mg O O O Mg O Mg Mg Y O Y Mg O", "tags": "11000111100000111010100001100110101010001001010000001100100111111111110012121112111122121221121111122122122212211212212221221212222211112212121111111111111111111", "positions_angstrom": [[2.696, 2.419, 12.364], [6.784, 1.192, 10.618], [5.775, 4.204, 5.572], [0.482, 7.724, 6.215], [7.397, 4.171, 7.582], [3.06, 3.631, 9.925], [4.781, 9.715, 11.324], [1.36, 8.364, 12.7], [6.782, 4.496, 13.137], [7.151, 4.893, 6.135], [1.87, 5.605, 8.45], [2.647, 4.184, 8.461], [4.549, 8.046, 6.473], [10.038, 4.964, 7.446], [6.747, 2.471, 9.634], [5.302, 8.345, 10.564], [6.043, 7.032, 9.929], [0.224, 9.252, 5.67], [7.563, 7.66, 9.752], [6.677, 8.81, 7.586], [5.521, 0.664, 11.46], [1.114, 0.074, 6.123], [10.056, 5.0, 5.815], [2.691, 8.866, 8.376], [0.391, 0.531, 7.491], [9.835, 4.878, 12.415], [2.932, 3.752, 11.518], [0.072, 7.45, 7.79], [1.223, 1.496, 5.342], [10.299, 5.571, 9.954], [10.223, 8.362, 12.716], [8.544, 4.627, 5.311], [2.25, 9.469, 9.913], [0.797, 4.043, 5.335], [0.417, 2.973, 10.751], [3.434, 2.932, 5.626], [7.034, 10.336, 9.773], [5.918, 7.465, 7.104], [4.088, 4.281, 7.725], [10.306, 6.548, 5.333], [1.876, 9.714, 13.478], [8.363, 1.619, 7.676], [0.286, 5.98, 8.471], [5.892, 5.841, 10.988], [2.669, 10.062, 6.176], [5.582, 5.294, 12.512], [9.507, 0.617, 8.299], [7.537, 9.067, 8.931], [5.611, 6.534, 8.396], [2.092, 7.518, 6.163], [8.942, 9.605, 8.403], [4.738, 3.371, 6.529], [7.787, 1.684, 11.781], [9.499, 1.184, 9.802], [7.131, 2.637, 8.066], [1.788, 3.089, 7.588], [1.735, 6.978, 13.493], [5.706, 2.26, 7.299], [6.842, 6.506, 6.167], [8.083, 9.822, 12.946], [3.585, 10.181, 10.396], [8.622, 0.878, 12.862], [8.969, 8.624, 13.69], [5.068, 6.504, 13.496], [5.167, 3.536, 15.409], [1.788, 8.372, 11.06], [4.556, 9.233, 12.85], [1.245, 0.266, 10.152], [0.229, 1.349, 10.817], [0.226, 4.559, 11.157], [1.808, 2.898, 5.951], [3.081, 8.616, 6.811], [2.512, 1.38, 14.941], [2.231, 8.994, 22.685], [9.296, 2.634, 18.565], [5.731, 8.992, 22.681], [2.046, 7.634, 18.131], [0.586, 6.386, 18.581], [9.463, 9.251, 15.131], [3.982, 2.594, 22.247], [2.286, 5.313, 19.133], [3.901, 1.459, 18.564], [7.469, 2.926, 16.732], [2.41, 4.38, 14.792], [3.984, 4.064, 20.856], [7.483, 4.062, 20.866], [5.826, 4.318, 17.096], [2.24, 6.551, 22.63], [4.161, 5.604, 16.849], [0.481, 4.066, 20.869], [7.48, 2.59, 22.252], [5.547, 9.143, 15.264], [9.164, 0.114, 18.924], [9.23, 6.55, 22.637], [3.811, 6.602, 18.568], [0.503, 1.462, 18.368], [2.979, 8.579, 15.654], [0.549, 5.1, 17.104], [2.243, 0.168, 19.032], [2.235, 3.742, 22.677], [7.485, 1.337, 20.666], [5.734, 9.569, 17.19], [3.989, 6.592, 20.671], [0.473, 1.34, 20.671], [9.608, 7.748, 18.136], [5.734, 5.181, 21.154], [0.479, 9.312, 20.872], [7.484, 6.59, 20.675], [5.058, 1.238, 14.254], [3.98, 9.312, 20.865], [9.229, 3.741, 22.685], [9.292, 4.066, 16.802], [3.733, 2.756, 14.137], [3.982, 7.843, 22.258], [3.737, 10.115, 14.591], [0.481, 7.845, 22.265], [9.231, 5.182, 21.161], [2.294, 2.568, 18.083], [5.732, 1.298, 22.617], [7.481, 7.842, 22.261], [3.98, 1.337, 20.666], [0.483, 10.392, 16.99], [7.483, 9.309, 20.867], [5.732, 6.548, 22.631], [9.08, 9.436, 17.213], [0.48, 2.594, 22.255], [5.79, 0.276, 18.996], [5.732, 10.426, 21.148], [0.483, 6.593, 20.68], [9.229, 8.993, 22.689], [2.23, 10.429, 21.154], [5.728, 3.74, 22.678], [7.683, 6.626, 18.548], [7.546, 5.446, 16.937], [7.474, 0.323, 16.903], [9.203, 5.354, 19.027], [2.229, 1.302, 22.622], [9.229, 10.429, 21.155], [7.495, 1.645, 18.464], [2.234, 5.182, 21.155], [5.522, 2.787, 18.396], [9.227, 1.299, 22.628], [0.193, 2.469, 16.431], [5.801, 5.638, 18.938], [4.581, 8.35, 18.193], [4.029, 0.29, 16.914], [0.76, 5.14, 13.832], [1.748, 4.864, 11.752], [6.114, 8.187, 13.688], [7.952, 7.38, 13.771], [10.224, 0.932, 12.352], [4.271, 4.271, 12.36], [8.381, 5.382, 13.608], [8.632, 1.508, 14.328], [2.48, 9.369, 17.44], [6.753, 2.027, 15.052], [0.407, 0.784, 14.888], [9.578, 4.723, 14.986], [3.38, 6.555, 14.93], [1.824, 3.73, 16.573], [7.303, 8.315, 17.545]]}, "structure_after_r2SCAN": {"cell_angstrom": [10.5, 10.5, 28.0], "elements": "O Si O Si O O Si Si O Si O Si O O O O Si O O O O Si Si O O O Si O O O O O Si O O O O Si O O O O Si O O Si Si Si O O O Si O O Si O O O O O O Si Si O O O O O Si Si Si Si O O O O O Hf O Hf O Hf O O O O Hf O O O Hf O O O Hf Hf O O O O O Hf O O O Hf O O O O O Hf Hf Hf Hf Hf Hf O O Hf O O O O Hf Hf O Hf O O Hf O Hf O O O O Hf Hf Hf O O O O O O Mg O Mg O O O Mg O Mg Mg Y O Y Mg O", "tags": "11000111100000111010100001100110101010001001010000001100100111111111110012121112111122121221121111122122122212211212212221221212222211112212121111111111111111111", "positions_angstrom": [[2.779, 2.428, 12.336], [6.826, 1.203, 10.622], [5.775, 4.204, 5.572], [0.482, 7.724, 6.215], [7.397, 4.171, 7.582], [3.105, 3.617, 9.9], [4.857, 9.716, 11.276], [1.5, 8.385, 12.678], [6.911, 4.452, 13.094], [7.151, 4.893, 6.135], [1.87, 5.605, 8.45], [2.647, 4.184, 8.461], [4.549, 8.046, 6.473], [10.038, 4.964, 7.446], [6.769, 2.481, 9.638], [5.355, 8.317, 10.547], [6.098, 7.013, 9.907], [0.224, 9.252, 5.67], [7.608, 7.65, 9.724], [6.677, 8.81, 7.586], [5.572, 0.676, 11.466], [1.114, 0.074, 6.123], [10.056, 5.0, 5.815], [2.691, 8.866, 8.376], [0.391, 0.531, 7.491], [9.943, 4.86, 12.413], [3.012, 3.757, 11.489], [0.072, 7.45, 7.79], [1.223, 1.496, 5.342], [10.321, 5.587, 9.96], [10.365, 8.36, 12.629], [8.544, 4.627, 5.311], [2.34, 9.498, 9.894], [0.797, 4.043, 5.335], [0.497, 2.996, 10.686], [3.434, 2.932, 5.626], [7.049, 10.342, 9.773], [5.918, 7.465, 7.104], [4.088, 4.281, 7.725], [10.306, 6.548, 5.333], [1.994, 9.74, 13.462], [8.363, 1.619, 7.676], [0.286, 5.98, 8.471], [6.025, 5.799, 10.938], [2.669, 10.062, 6.176], [5.718, 5.258, 12.455], [9.507, 0.617, 8.299], [7.537, 9.067, 8.931], [5.611, 6.534, 8.396], [2.092, 7.518, 6.163], [8.942, 9.605, 8.403], [4.738, 3.371, 6.529], [7.866, 1.678, 11.76], [9.56, 1.178, 9.796], [7.131, 2.637, 8.066], [1.788, 3.089, 7.588], [1.878, 7.001, 13.465], [5.706, 2.26, 7.299], [6.842, 6.506, 6.167], [8.236, 9.82, 12.874], [3.706, 10.206, 10.301], [8.748, 0.882, 12.811], [9.118, 8.617, 13.61], [5.23, 6.488, 13.415], [5.358, 3.522, 15.345], [1.942, 8.407, 11.056], [4.644, 9.216, 12.794], [1.347, 0.297, 10.114], [0.323, 1.372, 10.762], [0.304, 4.568, 11.137], [1.808, 2.898, 5.951], [3.081, 8.616, 6.811], [2.715, 1.403, 14.892], [2.52, 8.963, 22.55], [9.55, 2.589, 18.471], [6.02, 8.961, 22.546], [2.318, 7.607, 17.999], [0.871, 6.356, 18.446], [9.652, 9.234, 15.033], [4.271, 2.564, 22.112], [2.571, 5.289, 18.996], [4.164, 1.436, 18.439], [7.708, 2.922, 16.64], [2.613, 4.39, 14.701], [4.273, 4.033, 20.721], [7.773, 4.032, 20.73], [6.073, 4.314, 17.004], [2.529, 6.52, 22.495], [4.451, 5.633, 16.725], [0.77, 4.036, 20.734], [7.77, 2.559, 22.117], [5.773, 9.159, 15.147], [9.463, 0.069, 18.815], [9.52, 6.519, 22.502], [4.088, 6.597, 18.446], [0.759, 1.418, 18.246], [3.205, 8.579, 15.562], [0.825, 5.091, 16.963], [2.518, 0.135, 18.906], [2.524, 3.712, 22.542], [7.775, 1.307, 20.531], [6.006, 9.552, 17.069], [4.279, 6.561, 20.536], [0.763, 1.31, 20.536], [9.862, 7.7, 18.011], [6.023, 5.15, 21.018], [0.768, 9.282, 20.736], [7.774, 6.56, 20.54], [5.247, 1.262, 14.146], [4.269, 9.281, 20.73], [9.519, 3.711, 22.55], [9.532, 4.059, 16.76], [3.912, 2.763, 14.06], [4.272, 7.812, 22.123], [3.937, 10.142, 14.543], [0.77, 7.815, 22.13], [9.521, 5.152, 21.026], [2.555, 2.533, 17.974], [6.022, 1.268, 22.482], [7.771, 7.812, 22.126], [4.27, 1.306, 20.53], [0.74, 10.36, 16.863], [7.773, 9.279, 20.732], [6.022, 6.517, 22.496], [9.338, 9.403, 17.116], [0.769, 2.564, 22.12], [6.059, 0.25, 18.869], [6.022, 10.395, 21.013], [0.773, 6.562, 20.544], [9.519, 8.963, 22.554], [2.519, 10.399, 21.019], [6.018, 3.709, 22.543], [7.962, 6.608, 18.412], [7.781, 5.447, 16.809], [7.752, 0.297, 16.811], [9.479, 5.302, 18.868], [2.519, 1.272, 22.487], [9.519, 10.399, 21.02], [7.742, 1.623, 18.345], [2.524, 5.152, 21.02], [5.771, 2.766, 18.292], [9.517, 1.268, 22.493], [0.424, 2.445, 16.341], [6.074, 5.604, 18.824], [4.832, 8.353, 18.065], [4.299, 0.288, 16.781], [0.907, 5.158, 13.8], [1.838, 4.88, 11.713], [6.268, 8.175, 13.578], [8.104, 7.371, 13.693], [10.343, 0.952, 12.296], [4.391, 4.259, 12.281], [8.507, 5.362, 13.604], [8.788, 1.518, 14.268], [2.74, 9.351, 17.338], [6.934, 2.102, 14.92], [0.606, 0.777, 14.782], [9.76, 4.713, 14.942], [3.558, 6.556, 14.858], [2.052, 3.682, 16.468], [7.562, 8.291, 17.427]]}, "run_times": ["melt and quench of 2 cells with the learned potential PET-MAD, 64 runs (161 atoms): 2,203 to 5,291 s each on 4 vCPUs (AMD EPYC, Intel Xeon).", "r²SCAN relaxation, 128 runs (161 atoms): 107 to 1,640 s each on 16 vCPUs (AMD EPYC, Intel Xeon).", "HSE06 single point, 4 runs (161 atoms): 355 to 599 s each on 16 vCPUs (AMD EPYC)."]}